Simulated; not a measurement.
{"formula": "Hf6Zn6O", "space_group": "Fd-3m", "property": "relaxed structure and formation energy", "method": {"name": "r²SCAN", "program": "dft", "known_error": "On alloys and other crystals with few anions or none in our tests, it missed measured formation enthalpies by 0.05 eV per atom and volumes by 1.5% on average. Its competing phases and elements may have used any of our builds. Put on one zero, their energies agreed within 0.13 meV per atom in nine of ten, but about one magnetic run in fifty ended in another state."}, "notes": ["A learned potential took the relaxation's first steps, and DFT finished it. No distortion of lower symmetry was looked for, except any that an order of spins or orbitals brings, so the crystal may be unstable against one.", "The values with spin–orbit coupling rest on a further run, with no atom moved. All the others leave it out.", "The hull is built from a list of measured and predicted phases of these elements, in the same method. Most of those were relaxed by a learned potential and then loosely by DFT, which in a few left the potential's cell as it was.", "In our tests the cohesive energies of 22 transition metals missed by 0.4 eV per atom on average, and a compound carries its elements' errors in proportion.", "The states at the Fermi level are averaged over about 0.1 eV.", "A label such as Zn1 counts that element's sites, in the structure's order.", "The formation energy is relative to hcp Hf, hcp Zn and O₂ molecules.", "Our list of phases has no other structure of this formula, so none was compared."], "structure": {"origin_choice": 2, "cell": {"a": 11.871}, "sites": [["Hf", "48f", 0.4311, 0.125, 0.125], ["Zn", "16c", 0, 0, 0], ["Zn", "32e", 0.2071, 0.2071, 0.2071], ["O", "8b", 0.375, 0.375, 0.375]], "relaxed_in": "r²SCAN", "before_relaxation": {"source": "a guess, made by putting other elements into another crystal's structure, and relaxing or resizing it with learned potentials", "space_group": "Fd-3m", "origin_choice": 2, "cell": {"a": 11.874}, "sites": [["Hf", "48f", 0.4314, 0.125, 0.125], ["Zn", "16c", 0, 0, 0], ["Zn", "32e", 0.2069, 0.2069, 0.2069], ["O", "8b", 0.375, 0.375, 0.375]]}}, "values": {"formation_energy_eV_per_atom": -0.683, "energy_above_hull_meV_per_atom": 0, "cohesive_energy_eV_per_atom": 4.52, "band_gap_eV": 0.0, "states_at_fermi_level_per_eV_per_atom": 0.8, "unenhanced_sommerfeld_coefficient_mJ_per_K2_per_mol_of_atoms": 1.87, "density_g_per_cm3": 11.75, "volume_Å3_per_atom": 16.09, "magnetic_order": "none", "formation_energy_with_spin_orbit_eV_per_atom": -0.681, "band_gap_with_spin_orbit_eV": 0.0, "states_at_fermi_level_with_spin_orbit_per_eV_per_atom": 0.79, "dimensions_of_bonding": 3, "is_polar": false, "nearest_neighbours_Å": {"Hf–O": 2.3, "Zn–Zn": 2.56}, "neighbours": {"Hf": "1 O at 2.30 Å, 6 Zn (2 at 2.84, 2 at 2.99 and 2 at 3.00 Å) and 8 Hf (4 at 3.11 and 4 at 3.26 Å)", "Zn1": "6 Zn at 2.56 Å and 6 Hf at 3.00 Å [icosahedron]", "Zn2": "6 Zn (3 at 2.56 and 3 at 2.76 Å) and 6 Hf (3 at 2.84 and 3 at 2.99 Å) [icosahedron]", "O": "6 Hf at 2.30 Å [OHf₆ octahedron]"}, "lowest_mixture_of_other_formulas": [{"formula": "Hf6Zn7", "space_group": "R-3m", "share_of_atoms": 0.812, "formation_energy_eV_per_atom": -0.256, "structure_is_from": "OQMD"}, {"formula": "HfO2", "space_group": "P2_1/c", "share_of_atoms": 0.115, "formation_energy_eV_per_atom": -3.802, "structure_is_from": "the Materials Project"}, {"formula": "Hf2Zn", "space_group": "I4/mmm", "share_of_atoms": 0.072, "formation_energy_eV_per_atom": -0.202, "structure_is_from": "the Materials Project"}], "energy_above_that_mixture_meV_per_atom": -22}, "notes_on_the_results": {"notes": ["The relaxed crystal is itself among the listed phases, one built by analogy with a form of Hf₆Zn₆N.", "No lower state came from starting with parallel or opposed spins. The first, coarse run had moments, which died in the relaxation."]}, "run_times": {"relaxation_and_ground_state": ["The learned potential PET-MAD, first guess at the structure, which DFT may not use (26 atoms): 13 s on 4 vCPUs (AMD EPYC).", "r²SCAN single point, 4 runs (26 atoms): from 17 s (5×5×5 k-mesh, light settings) to 33 s (6×6×6 k-mesh) on 4 vCPUs (AMD EPYC), summing to 97 s.", "r²SCAN single point, 15 runs (spin-polarised, light settings): from 13 s to 64 s (both of those: 26 atoms, 5×5×5 k-mesh) on 16 vCPUs (AMD EPYC), summing to 7.3 min.", "r²SCAN relaxation (26 atoms, 5×5×5 k-mesh, spin-polarised, 4 steps): 35 s on 16 vCPUs (AMD EPYC).", "r²SCAN single point with band energies (26 atoms, 5×5×5 k-mesh, bands at 29 k-points): 17 s on 16 vCPUs (AMD EPYC).", "r²SCAN single point with density of states (26 atoms, 4×4×4 k-mesh, 8×8×8 k-mesh for the density of states): 14 s on 16 vCPUs (AMD EPYC).", "r²SCAN+SOC single point with density of states (26 atoms, 4×4×4 k-mesh, 8×8×8 k-mesh for the density of states): 65 s on 16 vCPUs (AMD EPYC).", "Together these used 2.7 vCPU-hours."]}}